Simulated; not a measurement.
{"formula": "TiFe4P2", "space_group": "P4_2/mnm", "property": "optical response and colour of a metal", "method": {"name": "r²SCAN", "program": "dft", "known_error": "In our tests on 21 metals, its reflectance near 633 nm missed the measured one by 4 percentage points in the median, but by 19 to 28 in copper, TiN and AuAl₂, and in an earlier test by 38 in VN."}, "notes": ["The spectrum is that of independent particles, without local fields or spin–orbit coupling. The free electrons' damping isn't calculated, but taken as 0.1 eV. The transitions between bands are smeared by 0.1 eV, and their lifetimes, which would smooth peaks and dips, are left out.", "A reflectance is a flat surface's at normal incidence, and the colour is that of its mirror reflection in daylight. They and ε are means over polarisations. The film is free-standing and has that mean ε, and the sunlight is AM1.5G. The sphere is far smaller than the wavelength, and a value for a range is a mean over photon energy.", "These are the figures of the magnetic order that is given, and can change much with that order. The plasma energy and colour can be far off if the moments are false.", "The lowest plasmon is taken as the first energy at which ε₁ rises through zero with an ε₂ under 2, or under 5 if that zero is sharp. The strongest peak of energy loss can lie far higher. Over 8 eV ε₁ often grazes zero, so the plasmon can be many eV wide, and another zero could have counted. Its energy hasn't been tested against measurement.", "The remaining notes are on the crystal's structure and ground state.", "r²SCAN puts the magnetic metals Cr, Fe and Co too low in energy beside many of their compounds, so one that has been made can seem unstable, most of all where that element is among its competing phases.", "r²SCAN can give a metal moments that are too large, or that the real one lacks, and can choose the wrong order."], "values": {"unscreened_plasma_energy_of_free_electrons_eV": 3.28, "least_unscreened_plasma_energy_over_polarisations_eV": 3.16, "polarisation_of_plasmon_and_onset": "along c", "lowest_plasmon_eV": 20.17, "interband_onset_eV": null, "reflectance_percent": {"450 nm": 52, "550 nm": 53, "633 nm": 55, "650 nm": 55}, "permittivity_at_633_nm": {"ε1": 0.36, "ε2": 22}, "interband_ε2": {"0.5 eV": 70, "0.75 eV": 51, "1 eV": 37, "1.25 eV": 30, "1.5 eV": 27, "2 eV": 22, "3 eV": 16, "5 eV": 7.6}, "colour_CIELAB": {"L*": 78, "a*": 1, "b*": 1, "C*": 2}, "sunlight_absorbed_by_an_opaque_piece_percent": 41, "daylight_through_a_10_nm_film_percent": 23, "width_of_hyperbolic_range_eV": 0.0, "absorption_of_a_small_sphere_in_water_um2_per_um3": {"400 to 700 nm": 14, "700 to 1350 nm": 5.0}, "mean_interband_ε2_from_800_to_2500_nm": 41}, "structure": {"cell": {"a": 6.938, "c": 3.568}, "sites": [["Ti", "2a", 0, 0, 0], ["Fe", "8i", 0.1601, 0.5922, 0], ["P", "4f", 0.296, 0.296, 0]], "relaxed_in": "r²SCAN", "starting_structure": "a calculated one from the Alexandria database"}, "ground_state": {"method": "r²SCAN", "program": "dft", "energy_above_hull_meV_per_atom": 96, "magnetic_order": "ferromagnetic"}, "notes_on_the_results": {"notes": ["The free electrons' plasma energy is 3.28 eV (3.2 across c and 3.5 along c). The plasmon is given for light polarised along c, where the crystal conducts best. That polarisation's ε₁ first rises through zero at 2.02 eV, but with an ε₂ of 17 that is too damped to count as a plasmon. The lowest zero that is sharp, or has little loss, is the plasmon at 20.17 eV.", "For light polarised along c, the ε₂ of the transitions between bands is already over 1 at 0.3 eV, the lowest energy that is looked at, so no onset is given. A clear window, in which it stays under 1 just above the plasmon, is looked for only where the plasmon lies under 5 eV.", "At 633 nm, by axis, ε is 0.90 + 25i across c and −0.73 + 17i along c. Depending on the polarisation, it reflects 57% across c and 52% along c, a contrast of 5 points.", "The absorption of a small sphere of it in water has no strong, clear peak between 0.5 and 5 eV, but rises to 57 μm² per μm³ by 5 eV. The sphere's plasmon needs ε₁ near −3.5 and a small ε₂.", "From 2.03 eV to 2.97 eV, ε₁ is negative for one polarisation and positive for another, and that is the widest of several such stretches. But to count as hyperbolic it has to be larger in size than ε₂ in both, and no such range is 0.05 eV wide. Within that stretch it comes nearest at 2.80 eV, where ε is −2.8 + 16i across c and 1.3 + 15i along c."]}, "run_times": {"this_property": ["r²SCAN single point with independent-particle optics (14 atoms, 504 k-points, 252-point k-mesh for the optics, 202 bands, k·p interpolation between the k-points, spin-polarised): 1.7 min on 16 vCPUs (Intel Xeon)."]}}